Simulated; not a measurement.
{"formula": "K4HCl2F", "space_group": "P2/m", "property": "band gap", "method": {"name": "HSE06, without phonons or spin–orbit coupling, but for the values that name the coupling", "program": "dft"}, "notes": ["Coordinates of k are in the reciprocal axes of the conventional cell."], "values": {"band_gap_eV": 5.36, "gap_type": "indirect", "valence_top_at": "zone-boundary point k = (0.5, 0.5, 0)", "conduction_bottom_at": "zone-boundary point k = (0.5, 0, 0)", "least_direct_gap_eV": 5.68, "least_direct_gap_at": "zone-boundary point k = (0.5, 0, 0)", "band_gap_with_spin_orbit_eV": 5.36}, "structure": {"cell": {"a": 7.127, "b": 4.118, "c": 7.194, "beta": 109.26}, "sites": [["K", "2m", 0.2679, 0, 0.7853], ["K", "2n", 0.2464, 0.5, 0.2178], ["H", "1a", 0, 0, 0], ["Cl", "1f", 0, 0.5, 0.5], ["Cl", "1g", 0.5, 0, 0.5], ["F", "1e", 0.5, 0.5, 0]], "relaxed_in": "r²SCAN+rVV10", "starting_structure": "a calculated one from the Alexandria database"}, "ground_state": {"method": "r²SCAN+rVV10", "program": "dft", "energy_above_hull_meV_per_atom": 32, "band_gap_eV": 4.6, "magnetic_order": "none"}, "notes_on_the_results": {"notes": ["Spin–orbit coupling doesn't change the gap in r²SCAN on this structure, and so is taken not to change HSE06's."], "on_the_method": {"known_error": "In our tests on ten ionic halides to which it gave 4 to 6 eV, HSE06 was 1.1 to 2.6 eV narrower than the measured band gap."}}, "run_times": {"this_property": ["HSE06 single point with band energies (8 atoms, 45 k-points, bands at 7 k-points): 7 s on 16 vCPUs (AMD EPYC).", "r²SCAN single point, 2 runs (8 atoms): 6 s (54 k-points) and 18 s (210 k-points) on 4 vCPUs (Intel Xeon).", "r²SCAN single point with band energies, 2 runs (8 atoms, 54 k-points): 12 s (bands at 115 k-points) and 16 s (bands at 33 k-points) on 4 vCPUs (Intel Xeon).", "r²SCAN+SOC single point with band energies (8 atoms, 54 k-points, with a search for the band edges over many further k-points): 17 s on 16 vCPUs (Intel Xeon).", "Together these used 9.9 vCPU-minutes.", "Of these, the runs added for a study of the band edges with spin–orbit coupling (methods run: r²SCAN, r²SCAN+SOC) used 8.0 vCPU-minutes.", "A calculation may also rest on runs that weren't added for it."]}}